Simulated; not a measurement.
{"film": "amorphous In–Y oxide (In:Y = 5:1)", "defect": "one added H", "series": "Added H atoms in amorphous In–Y oxide (In:Y = 5:1), from site to site", "method": "Plane-wave PAW DFT in our DFT code, at the one k-point (¼, ¼, ¼) and at the film's own fixed lattice. r²SCAN found the structures, with the middle of a smooth cutoff at 330 eV in the searches and then at 540 eV. HSE06, DD-PBE0 and HISS are single points at those structures, at 510 eV. DD-PBE0 has 1/ε∞ = 0.248 of exact exchange, by the film's calculated ε∞, and HISS is a double range-separated hybrid. An even number of electrons was relaxed without spin, and then tested for a lower magnetic state in r²SCAN, but in the hybrids only at saddles with a narrow gap. \"HSE06, relaxed\" is no single point, but has each structure converged again in HSE06. At each charge DFT relaxed starting structures about the site, and for a full shell that stayed there a learned potential proposed more. The lowest form at the site was taken, which needn't be the lowest in the cell. Where hops were searched, it then settled, step by step, into any lower minimum that it reaches with its electrons kept, either over less than 0.2 eV or, if that minimum is no hop away, by a way no higher than its lowest hop. Values are for the settled form unless they say otherwise. H was searched throughout one sphere, of radius 3.5 Å about an O, so its forms lie at different places. At +1 it's a hydroxyl. At −1 it was searched as H⁻ on metal, and separately as a hydroxyl beside two electrons that metals trap within 4.2 Å of the H, and a level takes the lower of those in each method unless it says otherwise. That second search mostly began by drawing two metals together as the O between them made way, or by making room for a lone pair on any Sn, Sb or Ge. It had no learned potential, hops or settling, so how fast its form arises is unknown, and charge 0 wasn't started from it. A hop moves an O or H by over 1.5 Å to another site, or changes what an H is bonded to. It keeps any trapped electrons at every minimum and saddle on its way, and in r²SCAN has a barrier back of at least 0.15 eV. Its barrier is r²SCAN's highest saddle over the start, with no zero-point energy or correction for images. Where it has several, those within 0.1 eV of that one were tested too, and some lower ones, as where its prefactor is large. Its rate adds the waiting time over any of them that lengthens the wait by a quarter or more in some method. An untested one may still be the slowest. A rate is along that one way, and counts no time in any minimum but the start. A hop's end may fall further. A single hop may be undone, so these aren't the activation energies of diffusion. Climbing-image nudged elastic bands (NEBs) ran towards the likeliest neighbouring minima. A saddle was sought at each hump, and any that converged was relaxed down both sides, until saddles, or NEBs with no hump, joined the two ends, or a few rounds had run. The lowest hops found are given, with each sort of end in turn. Rates are from harmonic transition-state theory with quantum modes and no thermal expansion, times Skodje and Truhlar's tunnelling factor for a parabolic barrier. A prefactor is one saddle's rate divided by exp(−barrier/kT), so it includes the zero-point energy, which the barrier leaves out. Every method's rate has r²SCAN's prefactor, in which any other mode within 15 cm⁻¹ of zero counts as 15. The modes are the whole cell's, at the lower cutoff. Structures and charges are r²SCAN's. A metal counts as bonded to O and to H within 2.65 and 2.45 Å for In and 2.95 and 2.7 Å for Y. A bond to O is broken or made if it passes that by 0.15 Å on both sides. Coordinates are in Å from the O, the vacant site, the H or the middle of two H.", "film's_making": "The film is modelled by 6 cubic and periodic cells of 150 atoms, with no surface and no hydrogen of their own. They're fully oxidised (In at +3, Y at +3), so no cation dopes them, and they have no carriers. A learned potential cooled each from a melt, at 30 K/ps from 1,900 to 700 K, at no pressure. Its cations began mixed at random, and cells so small can't show whether they would separate. 2 more of this film's cells were dropped for beginning to crystallise. r²SCAN relaxed the cells to zero pressure, though a cube keeps a shear stress, mostly of 1 to 2 GPa, and aged them: it put a vacancy (neutral, and +2) or a proton at each O, or a hydride beside each metal atom, relaxed, undid that and relaxed again, and kept forms that were over 0.04 eV lower with no O–O or metal–metal bond. A wider search can still find lower ones. A sputtered or ALD film isn't made so, and its structure may differ.", "known_errors": "A random sample of defects was repeated, across some tens of amorphous oxides of In or Sn with various other cations. At the same structures, 55 r²SCAN barriers differed in VASP by 0.04 eV (root mean square; 5% of their mean). Against the RPA at the same structures, 227 barriers differed by 14% of their mean in r²SCAN, 8% in HSE06, 7% in DD-PBE0 and 18% in HISS (root mean squares). On average r²SCAN's were 7% lower, and HISS's 7% higher. The following tests are of the same methods in amorphous In–Ga–Zn oxides, and not in this film. At 34 sites r²SCAN's search was repeated with twice the effort and another seed. Of their 50 lowest barriers, 37 stayed within 0.05 eV. The rest moved by a median of 24%, and three several-fold, mostly as the defect began in another form. At the full cutoff and with opposite finite differences, 12 hops' r²SCAN prefactors moved by 0.08 of a decade (root mean square; 20%), but the harmonic approximation itself wasn't tested. Converged again in cells eight times as large, in r²SCAN at the lower cutoff, 61 barriers moved by 0.10 eV (root mean square; 12% of their mean), and most where the defect rearranges the film widely. Nine more had saddles whose filled level lay over r²SCAN's conduction edge or within 0.3 eV of it, and at least four of those ionised. Even with their electrons kept at the defect, the nine fell by 25% on average (17% in HSE06 at those structures), and two by over 75%. ", "lab_check": "Nothing that this method gives for defects in this film has been checked against measurements. Against six measured amorphous oxides with Sn or Mg, HSE06's gaps were on average 31% too narrow, and HISS's and DD-PBE0's 12 and 15% off (root mean squares). What follows is of the same method in oxides of In, Ga and Zn alone. We found no measurement of single hops in a film, or of H⁻'s, so only H⁺'s long-range diffusion was tested. For H⁺ in crystalline In₂O₃, HSE06's diffusivity at 450 °C was 6 times the measured one, within our bar of 30 times, but its activation energy was 44% (0.21 eV) too high, which misses our bar of 25%. In amorphous InGaZnO₄, HSE06's diffusivity (a geometric mean of eight cells) was off from four measured ones by a factor of 12 (from the logarithms' root mean square), within the bar of 30, being about 12 times too low at 100 °C and 19 times too high at 400. Its activation energy was 54% (0.44 eV) over the slope through those four, which misses the bar of 25%, and the other methods' were 46 to 68% over. The search was widened after the first comparison, in which HSE06 had a factor of 14 and 61%. The four are from one study, by way of a later paper's figure, of films rich in H whose ratio we took to be 1:1:1, and don't lie on one line: deuterium's slope up to 200 °C is 0.89 eV, and H's from 300 °C is 1.29. In crystalline ZnO, where we set no bar as measured slopes disagree, HSE06's diffusivity at 300 °C was about 85 times two measured ones, which traps may lower. Models of films' anneals and transistors' drift that were built on like calculations have missed their tests against measurements.", "cell": {"atoms": "In50 Y10 O90", "side_Å": 12.64, "film's_density_g/cm³": 6.63}, "site": "cell 2, site 88, an O that was chosen at random, apart from its cell's others", "charges": [{"charge": "+1", "start": {"hydrogen_is": "a hydroxyl", "hydrogen": [{"nearest_O_Å": 0.982, "next_O_Å": 1.81, "between_those_O_Å": 2.79, "nearest_O's_metals": "In at 2.13 Å (6 O), Y at 2.43 Å (8 O), In at 2.44 Å (7 O)", "Bader_charge_e": 0.59}]}, "search": "18 relaxations at neighbouring places, 33 NEBs and 33 saddles", "hops": [{"hop": "the proton moves to another O", "saddles_on_the_way": 1, "at_the_highest": "a rearrangement on the way", "H_moves_Å": [2.67], "film's_change": {"furthest_move": "O by 1.11 Å", "move_over_0.5_Å": "4 O and 1 In", "bonds_broken": "4 In–O and 1 Y–O", "bonds_made": "2 In–O and 1 Y–O"}, "saddle": {"its_unstable_mode_moves_most": "H", "hydrogen": [{"nearest_O_Å": 0.997, "next_O_Å": 1.73, "between_those_O_Å": 2.58, "nearest_O's_metals": "In at 2.23 Å (5 O), In at 2.24 Å (6 O), Y at 2.37 Å (8 O)", "Bader_charge_e": 0.6}], "atoms_within_3.5_Å_of_the_moving_H_xyz": "H 0.00 0.00 0.00; O 0.74 -0.53 -0.40; O -1.73 0.04 0.08; O 0.50 2.18 0.22; Y -0.90 -0.50 -2.10; In 0.71 -1.73 1.48; In 2.22 1.06 -0.95; In -1.65 2.19 0.15; O 1.60 -0.13 2.44; O 1.05 1.07 -2.74; O -1.83 1.71 -1.97; O -1.19 -2.36 1.93; O -1.00 -2.86 -1.41; O 1.77 -3.00 0.27", "imaginary_wavenumber_cm⁻¹": 74}, "end": {"hydrogen_is": "a hydroxyl", "hydrogen": [{"nearest_O_Å": 1.015, "next_O_Å": 1.63, "between_those_O_Å": 2.61, "nearest_O's_metals": "In at 2.23 Å (5 O), In at 2.23 Å (5 O), Y at 2.36 Å (8 O)", "Bader_charge_e": 0.62}]}, "end_over_the_start_eV": {"r²SCAN": 0.86, "HSE06": 0.75, "DD-PBE0": 0.75, "HISS": 0.7, "HSE06, relaxed": 0.76}, "barrier_eV": {"r²SCAN": 1.02, "HSE06": 0.9, "DD-PBE0": 0.9, "HISS": 0.85, "HSE06, relaxed": 0.92}, "barrier's_range_across_methods": {"eV": 0.17, "percent_of_their_mean": 19}, "repeats": [{"method": "Exact exchange with RPA correlation in our DFT code, on r²SCAN's orbitals, with a screening cutoff of 200 eV and at the same k-point and structures. The program warns of so coarse a mesh, but in one InGaZnO₄ cell a 2×2×2 one moved a level and two barriers by under 0.01 eV (about 1% of a barrier).", "barrier_eV": 0.97}], "zero-point_change_eV": 0.01, "rates": {"100 °C": {"prefactor_THz": 1.3, "log10_of_the_rate_per_second": {"r²SCAN": -1.7, "HSE06": 0.0, "DD-PBE0": -0.1, "HISS": 0.7, "HSE06, relaxed": -0.3}, "range_in_decades": 2.4, "H's_rate_over_D's": 1.1}, "250 °C": {"prefactor_THz": 1.4, "log10_of_the_rate_per_second": {"r²SCAN": 2.3, "HSE06": 3.5, "DD-PBE0": 3.4, "HISS": 4.0, "HSE06, relaxed": 3.3}, "range_in_decades": 1.7, "H's_rate_over_D's": 1.1}, "400 °C": {"prefactor_THz": 1.4, "log10_of_the_rate_per_second": {"r²SCAN": 4.5, "HSE06": 5.4, "DD-PBE0": 5.4, "HISS": 5.8, "HSE06, relaxed": 5.2}, "range_in_decades": 1.3, "H's_rate_over_D's": 1.1}}}, {"hop": "the proton moves to another O", "saddles_on_the_way": 1, "H_moves_Å": [3.0], "film's_change": {"furthest_move": "O by 1.02 Å", "move_over_0.5_Å": "4 O and 2 In", "bonds_broken": "3 In–O and 1 Y–O", "bonds_made": "2 In–O and 2 Y–O"}, "saddle": {"its_unstable_mode_moves_most": "H", "hydrogen": [{"nearest_O_Å": 1.23, "next_O_Å": 1.25, "between_those_O_Å": 2.46, "nearest_O's_metals": "In at 2.21 Å (7 O), In at 2.25 Å (5 O), In at 2.35 Å (7 O)", "Bader_charge_e": 0.6}], "atoms_within_3.5_Å_of_the_moving_H_xyz": "H 0.00 0.00 0.00; O 0.71 1.00 0.00; O -0.89 -0.87 -0.12; In -1.36 1.67 -0.37; O 1.43 -1.67 -1.24; In 0.86 -2.40 0.71; O -1.11 1.48 1.95; O 1.70 -0.97 1.92; Y -0.43 -1.32 -2.48; O -1.56 0.71 -2.30; In 1.12 1.45 2.26; In 2.74 -0.04 -1.50; In -3.00 -1.07 0.28; In 1.47 3.05 -0.55; In -1.43 -0.17 3.17", "imaginary_wavenumber_cm⁻¹": 1164}, "end": {"hydrogen_is": "a hydroxyl", "hydrogen": [{"nearest_O_Å": 0.982, "next_O_Å": 1.87, "between_those_O_Å": 2.84, "nearest_O's_metals": "In at 2.22 Å (5 O), In at 2.24 Å (7 O), In at 2.41 Å (6 O)", "Bader_charge_e": 0.59}]}, "end_over_the_start_eV": {"r²SCAN": 0.54, "HSE06": 0.5, "DD-PBE0": 0.5, "HISS": 0.51, "HSE06, relaxed": 0.52}, "barrier_eV": {"r²SCAN": 1.05, "HSE06": 1.04, "DD-PBE0": 1.05, "HISS": 1.12, "HSE06, relaxed": 1.06}, "barrier's_range_across_methods": {"eV": 0.08, "percent_of_their_mean": 8}, "zero-point_change_eV": -0.15, "rates": {"100 °C": {"prefactor_THz": 3400.0, "log10_of_the_rate_per_second": {"r²SCAN": 1.4, "HSE06": 1.4, "DD-PBE0": 1.3, "HISS": 0.3, "HSE06, relaxed": 1.2}, "range_in_decades": 1.1, "H's_rate_over_D's": 6.7}, "250 °C": {"prefactor_THz": 660.0, "log10_of_the_rate_per_second": {"r²SCAN": 4.7, "HSE06": 4.8, "DD-PBE0": 4.7, "HISS": 4.0, "HSE06, relaxed": 4.6}, "range_in_decades": 0.8, "H's_rate_over_D's": 3.5}, "400 °C": {"prefactor_THz": 310.0, "log10_of_the_rate_per_second": {"r²SCAN": 6.6, "HSE06": 6.7, "DD-PBE0": 6.6, "HISS": 6.1, "HSE06, relaxed": 6.6}, "range_in_decades": 0.6, "H's_rate_over_D's": 2.6}}}, {"hop": "the proton moves to another O", "saddles_on_the_way": 1, "H_moves_Å": [2.53], "film's_change": {"furthest_move": "O by 1.05 Å", "move_over_0.5_Å": "8 O and 3 In", "bonds_broken": "6 In–O and 2 Y–O", "bonds_made": "5 In–O and 2 Y–O"}, "saddle": {"its_unstable_mode_moves_most": "H", "hydrogen": [{"nearest_O_Å": 1.234, "next_O_Å": 1.27, "between_those_O_Å": 2.47, "nearest_O's_metals": "In at 2.22 Å (5 O), In at 2.41 Å (6 O), Y at 2.44 Å (6 O), Y at 2.64 Å (8 O)", "Bader_charge_e": 0.58}], "atoms_within_3.5_Å_of_the_moving_H_xyz": "H 0.00 0.00 0.00; O 0.37 -1.02 -0.59; O -0.03 1.14 0.54; Y 0.79 1.36 -1.67; In 1.84 0.28 1.67; O -2.47 -0.61 0.62; Y -0.67 -2.23 1.25; O -1.61 0.81 -1.95; O 0.25 -0.74 2.55; O 2.53 0.95 -0.27; In -1.97 1.36 1.31; In 2.71 -1.09 -1.13; In -0.70 -2.31 -2.04", "imaginary_wavenumber_cm⁻¹": 1163}, "end": {"hydrogen_is": "a hydroxyl", "hydrogen": [{"nearest_O_Å": 0.979, "next_O_Å": 2.06, "between_those_O_Å": 2.86, "nearest_O's_metals": "In at 2.21 Å (5 O), Y at 2.46 Å (6 O), In at 2.64 Å (6 O), Y at 2.74 Å (8 O)", "Bader_charge_e": 0.58}]}, "end_over_the_start_eV": {"r²SCAN": 0.79, "HSE06": 0.64, "DD-PBE0": 0.65, "HISS": 0.63}, "barrier_eV": {"r²SCAN": 1.37, "HSE06": 1.26, "DD-PBE0": 1.28, "HISS": 1.35, "HSE06, relaxed": 1.27}, "barrier's_range_across_methods": {"eV": 0.1, "percent_of_their_mean": 8}, "zero-point_change_eV": -0.12, "rates": {"100 °C": {"prefactor_THz": 1300.0, "log10_of_the_rate_per_second": {"r²SCAN": -3.4, "HSE06": -2.0, "DD-PBE0": -2.1, "HISS": -3.2, "HSE06, relaxed": -2.1}, "range_in_decades": 1.4, "H's_rate_over_D's": 6.2}, "250 °C": {"prefactor_THz": 310.0, "log10_of_the_rate_per_second": {"r²SCAN": 1.3, "HSE06": 2.3, "DD-PBE0": 2.2, "HISS": 1.4, "HSE06, relaxed": 2.2}, "range_in_decades": 1.0, "H's_rate_over_D's": 3.3}, "400 °C": {"prefactor_THz": 160.0, "log10_of_the_rate_per_second": {"r²SCAN": 4.0, "HSE06": 4.7, "DD-PBE0": 4.6, "HISS": 4.1, "HSE06, relaxed": 4.7}, "range_in_decades": 0.8, "H's_rate_over_D's": 2.5}}, "notes": ["At the end, relaxing in HSE06 led to another structure, with a move of 0.6 Å, so that has no value."]}]}, {"charge": "−1", "start": {"hydrogen_is": "H on metal", "hydrogen": [{"nearest_O_Å": 2.546, "its_metals": "In at 1.77 Å (4 O)", "Bader_charge_e": -0.44}]}, "search": "22 relaxations at neighbouring places, 13 NEBs and 21 saddles", "ionising": "It can give electrons to the conduction band, as it becomes a hydroxyl. In r²SCAN the lowest such way found has its top 1.75 eV over the start. That is only an upper bound, and has no rate, since the band lies well over its true edge at this k-point.", "hops": [{"hop": "H moves among the metals", "saddles_on_the_way": 2, "at_the_highest": "a rearrangement on the way", "H_moves_Å": [2.68], "film's_change": {"furthest_move": "O by 2.42 Å", "move_over_0.5_Å": "7 O and 4 In", "bonds_broken": "4 In–O and 2 Y–O", "bonds_made": "6 In–O and 1 Y–O"}, "saddle": {"its_unstable_mode_moves_most": "O", "hydrogen": [{"nearest_O_Å": 2.506, "its_metals": "In at 1.78 Å (4 O), In at 2.02 Å (5 O)", "Bader_charge_e": -0.43}], "moving_O's_metals": "In at 2.05 Å (5 O), In at 2.12 Å (5 O), In at 2.15 Å (7 O)", "atoms_within_3.5_Å_of_the_moving_O_xyz": "O 0.00 0.00 0.00; In 1.87 0.51 -0.68; In -0.59 -1.17 1.67; In -1.25 1.73 -0.21; H -2.32 -0.71 -0.63; O -1.96 0.42 1.59; O 0.63 1.92 -1.67; O 1.58 -0.72 -2.48; In -1.61 -2.09 -1.49; O 1.29 -1.62 2.23; O 3.05 -0.30 0.84; O -0.97 -3.00 0.64", "imaginary_wavenumber_cm⁻¹": 54}, "end": {"hydrogen_is": "H on metal", "hydrogen": [{"nearest_O_Å": 2.458, "its_metals": "In at 1.95 Å (5 O), In at 2.04 Å (5 O), In at 2.12 Å (5 O)", "Bader_charge_e": -0.5}]}, "end_over_the_start_eV": {"r²SCAN": 0.35, "HSE06": 0.44, "DD-PBE0": 0.45, "HISS": 0.6, "HSE06, relaxed": 0.49}, "barrier_eV": {"r²SCAN": 0.66, "HSE06": 0.71, "DD-PBE0": 0.72, "HISS": 0.81, "HSE06, relaxed": 0.75}, "barrier's_range_across_methods": {"eV": 0.14, "percent_of_their_mean": 20}, "repeats": [{"method": "Exact exchange with RPA correlation in our DFT code, on r²SCAN's orbitals, with a screening cutoff of 200 eV and at the same k-point and structures. The program warns of so coarse a mesh, but in one InGaZnO₄ cell a 2×2×2 one moved a level and two barriers by under 0.01 eV (about 1% of a barrier).", "barrier_eV": 0.76}], "zero-point_change_eV": 0.0, "other_saddles_that_slow_it": [{"over_r²SCAN's_highest_eV": {"r²SCAN": 0.0, "HSE06": -0.04, "DD-PBE0": -0.04, "HISS": -0.1}, "imaginary_wavenumber_cm⁻¹": 81, "zero-point_change_eV": 0.0, "prefactor_THz": {"100 °C": 1.5, "250 °C": 1.6, "400 °C": 1.7}}], "rates": {"100 °C": {"prefactor_THz": 1.3, "log10_of_the_rate_per_second": {"r²SCAN": 2.9, "HSE06": 2.4, "DD-PBE0": 2.3, "HISS": 1.2, "HSE06, relaxed": 1.9}, "range_in_decades": 1.7, "H's_rate_over_D's": 0.9}, "250 °C": {"prefactor_THz": 1.4, "log10_of_the_rate_per_second": {"r²SCAN": 5.5, "HSE06": 5.2, "DD-PBE0": 5.1, "HISS": 4.3, "HSE06, relaxed": 4.8}, "range_in_decades": 1.2, "H's_rate_over_D's": 1.0}, "400 °C": {"prefactor_THz": 1.4, "log10_of_the_rate_per_second": {"r²SCAN": 6.9, "HSE06": 6.7, "DD-PBE0": 6.6, "HISS": 6.1, "HSE06, relaxed": 6.4}, "range_in_decades": 0.9, "H's_rate_over_D's": 1.0}}, "notes": ["Its rates, and H's over D's (in r²SCAN), count the other saddle given too, while the barrier and the prefactor beside them are those of r²SCAN's highest alone. A height over it is from single points at both saddles, as the search left them, with spin tested only at a narrow gap. Relaxed HSE06 takes HSE06's."]}, {"hop": "from H on metal to a hydroxyl", "saddles_on_the_way": 1, "H_moves_Å": [2.17], "film's_change": {"furthest_move": "In by 0.77 Å", "move_over_0.5_Å": "1 In", "bonds_broken": "2 In–O", "bonds_made": "2 In–O"}, "saddle": {"its_unstable_mode_moves_most": "H", "hydrogen": [{"nearest_O_Å": 1.557, "its_metals": "In at 1.73 Å (3 O)", "Bader_charge_e": -0.01}], "atoms_within_3.5_Å_of_the_moving_H_xyz": "H 0.00 0.00 0.00; O 0.16 -0.40 -1.50; In -0.35 -1.31 1.07; In 1.28 1.38 -1.61; O 2.74 0.13 -0.14; O -2.72 0.25 -0.48; O 0.75 -2.72 -0.08; O -0.66 2.54 -1.21; O 1.51 2.60 0.64; Y -1.83 -0.17 -2.56; In 0.22 -2.50 -2.23; O -2.17 -2.22 1.49", "imaginary_wavenumber_cm⁻¹": 1129}, "end": {"hydrogen_is": "a hydroxyl", "hydrogen": [{"nearest_O_Å": 0.978, "next_O_Å": 2.52, "between_those_O_Å": 2.78, "nearest_O's_metals": "In at 2.18 Å (7 O), In at 2.30 Å (6 O), Y at 2.34 Å (8 O)", "Bader_charge_e": 0.49}], "trapped_electrons": {"of_the_highest_filled_level": "In with 3 O has 32% (and gains 1.01 e)"}}, "end_over_the_start_eV": {"r²SCAN": 0.54, "HSE06": 0.47, "DD-PBE0": 0.49, "HISS": 0.63, "HSE06, relaxed": 0.5}, "barrier_eV": {"r²SCAN": 1.59, "HSE06": 1.65, "DD-PBE0": 1.66, "HISS": 1.84, "HSE06, relaxed": 1.67}, "barrier's_range_across_methods": {"eV": 0.25, "percent_of_their_mean": 15}, "zero-point_change_eV": -0.04, "rates": {"100 °C": {"prefactor_THz": 150.0, "log10_of_the_rate_per_second": {"r²SCAN": -7.3, "HSE06": -8.1, "DD-PBE0": -8.3, "HISS": -10.7, "HSE06, relaxed": -8.3}, "range_in_decades": 3.3, "H's_rate_over_D's": 2.5}, "250 °C": {"prefactor_THz": 81.0, "log10_of_the_rate_per_second": {"r²SCAN": -1.4, "HSE06": -2.0, "DD-PBE0": -2.1, "HISS": -3.8, "HSE06, relaxed": -2.1}, "range_in_decades": 2.4, "H's_rate_over_D's": 1.8}, "400 °C": {"prefactor_THz": 66.0, "log10_of_the_rate_per_second": {"r²SCAN": 1.9, "HSE06": 1.5, "DD-PBE0": 1.4, "HISS": 0.1, "HSE06, relaxed": 1.3}, "range_in_decades": 1.9, "H's_rate_over_D's": 1.6}}}]}], "note_on_the_runs": "A run of rough relaxations has up to four, with the time of all and the steps of the longest.", "run_times": ["rough r²SCAN relaxations of a search, in our DFT code, 11 runs (151 atoms): 199 to 1,339 s each on 4 vCPUs (AMD EPYC, Intel Xeon).", "rough r²SCAN bands, with their saddles and descents, in our DFT code, 46 runs (151 atoms): 182 to 5,915 s each on 4 vCPUs (AMD EPYC, Intel Xeon).", "r²SCAN saddle search and single point, in our DFT code, 6 runs (151 atoms): 238 to 1,162 s each on 8 vCPUs (AMD EPYC, Intel Xeon).", "single points in HSE06, DD-PBE0, HISS, with the search for lower states, in our DFT code, 10 runs (151 atoms): 626 to 968 s each on 16 vCPUs (AMD EPYC).", "HSE06 saddle search and single point, in our DFT code, 5 runs (151 atoms): 622 to 2,086 s each on 16 vCPUs (AMD EPYC, Intel Xeon).", "r²SCAN relaxation and single point, in our DFT code, 5 runs (151 atoms): 202 to 664 s each on 8 vCPUs (AMD EPYC, Intel Xeon).", "HSE06 relaxation and single point, in our DFT code, 5 runs (151 atoms): 321 to 1,705 s each on 16 vCPUs (AMD EPYC, Intel Xeon).", "the whole cell's rough r²SCAN force constants, by finite differences, in our DFT code, 8 runs (151 atoms): 148 to 217 s each on one H100.", "single point with r²SCAN, then the RPA, in our DFT code, 4 runs (151 atoms): 79 to 87 s each on one H100.", "single points in r²SCAN, HSE06, DD-PBE0, HISS, with the search for lower states, in our DFT code, 2 runs (151 atoms): 44 to 63 s each on one H100."]}